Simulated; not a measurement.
{"formula": "La2MnAu3Ge4", "space_group": "P-4m2", "property": "magnetic moments under pressure", "method": {"name": "r²SCAN, from cells of slightly less and more volume with the shape and atoms relaxed, at 0 K", "program": "dft", "known_error": "In our tests of r²SCAN on three strongly magnetic metals, the net moment's fall with pressure was within 12% of the measured one in two of them, but three times too small in YFe₂, and in 29 crystals whose d ln m/d ln V was 1 or more, another meta-GGA found no magnetic order in half, and typically differed by a factor of two in the rest."}, "notes": ["The values leave out spin–orbit coupling.", "The remaining notes are on the crystal's structure and ground state.", "r²SCAN can give a metal moments that are too large, or that the real one lacks, and can choose the wrong order."], "caution": "Some of these results are doubtful; see the notes after them.", "values": {"log_moment_slope_with_log_volume": 0.3, "hydrostatic_bulk_modulus_GPa": 98.3}, "structure": {"cell": {"a": 4.41, "c": 10.719}, "sites": [["La", "2g", 0, 0.5, 0.2515], ["Mn", "1a", 0, 0, 0], ["Au", "1b", 0.5, 0.5, 0], ["Au", "2g", 0, 0.5, 0.6309], ["Ge", "1c", 0.5, 0.5, 0.5], ["Ge", "1d", 0, 0, 0.5], ["Ge", "2g", 0, 0.5, 0.8676]], "relaxed_in": "r²SCAN", "starting_structure": "a calculated one from the Alexandria database"}, "ground_state": {"method": "r²SCAN", "program": "dft", "energy_above_hull_meV_per_atom": 10, "magnetic_order": "ferromagnetic", "kind_of_order_is_decided_in_this_method": false}, "notes_on_the_results": {"notes": ["With 2% less and more volume (steps of 0.02 in ln V), and the shape and atoms relaxed, in the same magnetic order, the pressure changes by +2.06 and −1.87 GPa, which is a bulk modulus of 98.3 GPa. Each 1% of volume changes a by 0.36% and c by 0.28%.", "The integral of the spin density's size, which is 0.49 μB per atom, changes by −0.61% when squeezed and by +0.58% when stretched, so d ln m/d ln V is 0.30. The net moment changes by −0.011 and +0.010 μB per formula unit.", "Its elastic constants didn't settle whether the structure is mechanically stable, and these results are for it with its symmetry kept.", "The remaining notes are on the crystal's structure and ground state.", "The magnetic order is undecided, since the lowest states are too close to rank with confidence."]}, "run_times": {"this_property": ["r²SCAN relaxation in a fixed cell, 7 runs (10 atoms, 432 k-points, spin-polarised): from 20 s (1 step) to 1.8 min (3 steps) on 16 vCPUs, summing to 5.0 min."]}}